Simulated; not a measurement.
{"formula": "(NH4)2SrFe(CN)6", "space_group": "P2_1/c", "property": "Seebeck coefficient against doping and temperature", "of": {"carriers": "electrons"}, "method": {"name": "Boltzmann equation at a constant relaxation time, on HSE06's bands with spin–orbit coupling, as our own script fitted them to its levels and r²SCAN's", "program": "The DFT code and BoltzTraP2 26.3.1", "known_error": "In our only tests with gaps over 1 eV in r²SCAN, on three oxides and TiCoSb, whose gaps reach 2.2 eV, it fell short of all 14 measured coefficients, typically by a third. Our checks add no k-points between the lines that a note describes, so a value can occasionally be off by several times what they show, above all where many bands cross near an edge, as in a supercell."}, "notes": ["Each mass is that of one parabolic band with as many electrons and the same conductivity or Seebeck coefficient.", "The values without an axis are for grains of all orientations side by side. In so low a symmetry the axes are the conductivity's principal ones, which are found anew at each doping and temperature.", "While one sign of carrier conducts, the coefficient depends on how the relaxation time changes with energy, and not on its length. The second set of values has scattering in proportion to the density of states, which in doped crystals missed measurements by more, nearly always falling short, and sometimes had the wrong sign.", "Doping only moves the Fermi level in the static crystal's bands, which is crude at 10²¹ per cm³. Phonon drag and polarons are left out, and whether the crystal can be so doped or so heated isn't calculated.", "The remaining notes are on the crystal's structure and ground state.", "The gap in r²SCAN+rVV10 is typically 20 to 30% too narrow, by our tests."], "caution": "Some of these results are doubtful; see the notes after them.", "values": {"net_doping_per_cm3": [1e+18, 1e+19, 1e+20, 1e+21], "seebeck_coefficient_microvolt_per_K": {"300 K": [-704, -506, -309, -121], "600 K": [-762, -564, -365, -167], "900 K": [-795, -596, -398, -200]}, "seebeck_coefficient_with_scattering_by_density_of_states_microvolt_per_K": {"300 K": [-646, -448, -254, -95], "600 K": [-748, -549, -353, -169], "900 K": [-796, -597, -400, -207]}, "seebeck_coefficient_by_axis_microvolt_per_K": {"best conducting": {"300 K": [-702, -504, -307, -110], "600 K": [-752, -553, -355, -154], "900 K": [-785, -587, -388, -190]}, "second": {"300 K": [-710, -512, -316, -137], "600 K": [-772, -573, -375, -176], "900 K": [-798, -600, -402, -202]}, "third": {"300 K": [-701, -503, -308, -139], "600 K": [-783, -585, -387, -194], "900 K": [-818, -620, -422, -224]}}, "conductivity_over_relaxation_time_1e18_per_ohm_m_s": {"300 K": [0.0052, 0.052, 0.51, 4.3], "600 K": [0.0036, 0.036, 0.36, 3.2], "900 K": [0.0029, 0.029, 0.29, 2.6]}, "conductivity_over_relaxation_time_by_axis_1e18_per_ohm_m_s": {"best conducting": {"300 K": [0.0093, 0.093, 0.92, 7.7], "600 K": [0.0062, 0.062, 0.61, 5.2], "900 K": [0.0047, 0.047, 0.47, 4.2]}, "second": {"300 K": [0.004, 0.04, 0.39, 3.4], "600 K": [0.0031, 0.031, 0.3, 2.8], "900 K": [0.0025, 0.025, 0.25, 2.3]}, "third": {"300 K": [0.0022, 0.022, 0.21, 1.7], "600 K": [0.0017, 0.017, 0.16, 1.5], "900 K": [0.0015, 0.015, 0.15, 1.4]}}, "fermi_level_above_the_conduction_band_bottom_eV": {"300 K": [-0.15, -0.09, -0.03, 0.05], "600 K": [-0.36, -0.24, -0.12, 0.01], "900 K": [-0.58, -0.4, -0.22, -0.03]}, "conductivity_mass_in_electron_masses": {"300 K": [5.4, 5.5, 5.6, 6.6], "600 K": [7.8, 7.8, 7.9, 8.8], "900 K": [9.7, 9.7, 9.8, 11]}, "seebeck_mass_in_electron_masses": {"300 K": [5.1, 5.1, 5.1, 4.6], "600 K": [4.0, 4.0, 4.0, 3.6], "900 K": [3.4, 3.4, 3.4, 3.2]}, "highest_power_factor_over_relaxation_time_1e10_W_per_m_K2_s": {"300 K": 7.3, "600 K": 9.1, "900 K": 11}, "doping_at_that_power_factor_per_cm3": {"300 K": 5e+20, "600 K": 8e+20, "900 K": 1e+21}, "seebeck_coefficient_at_that_power_factor_microvolt_per_K": {"300 K": -177, "600 K": -190, "900 K": -200}, "gap_of_these_bands_eV": 5.89}, "structure": {"cell": {"a": 7.386, "b": 7.401, "c": 13.087, "beta": 124.45}, "sites": [["Sr", "2a", 0, 0, 0], ["Fe", "2d", 0.5, 0, 0.5], ["C", "4e", 0.2775, 0.0268, 0.3326], ["C", "4e", 0.305, 0.6179, 0.0265], ["C", "4e", 0.4167, 0.2207, 0.5322], ["N", "4e", 0.1352, 0.0502, 0.2281], ["N", "4e", 0.1843, 0.6867, 0.0458], ["N", "4e", 0.238, 0.0369, 0.7499], ["N", "4e", 0.3627, 0.1423, 0.0523], ["H", "4e", 0.1174, 0.0003, 0.7627], ["H", "4e", 0.2075, 0.5255, 0.171], ["H", "4e", 0.2333, 0.1748, 0.7408], ["H", "4e", 0.389, -0.0058, 0.8254]], "relaxed_in": "r²SCAN+rVV10", "starting_structure": "a measured one from the Crystallography Open Database"}, "ground_state": {"method": "r²SCAN+rVV10", "program": "dft", "energy_above_hull_meV_per_atom": 107, "magnetic_order": "none"}, "notes_on_the_results": {"notes": ["The electrons are so heavy that they may hop rather than move in bands, which the calculation assumes.", "The bands are r²SCAN's, corrected by a fit to HSE06's own levels at 47 k-points. Near the edges the fit misses a point that is left out of it by about 13 meV, on average.", "The bands have a gap of 5.89 eV, against a gap of 4.70 eV in r²SCAN with spin–orbit coupling.", "Within 0.3 eV of their bottom, the conduction bands have minima at Γ (one valley), at the zone-boundary point k = (0.5, 0.5, −0.5) (one valley, 0.09 eV higher) and at Γ (one valley, 0.13 eV higher). Here k is in the reciprocal axes of the conventional cell. Valleys with a barrier of under 15 meV between them count as one. Where two bands cross, the interpolation can make the crossing look like a valley.", "The sums count the calculated bands' states within 1.2 eV of the band edges, with BoltzTraP2's limit on the Fermi function's argument (fd._FD_XMAX) set to 60. For the second set, our script finds the mean squared velocity at each energy in bins of 0.005 meV, on up to eight randomly shifted k-meshes.", "BoltzTraP2 interpolated the bands from 279 k-points that symmetry leaves distinct, and misses further points near the edges by about 1 meV. The crystal's lattice planes lie up to 10.8 Å apart, so each k-point near a band edge was put on a line of 12 across the zone, at right angles to those planes. As a check, the sums were repeated with lines of half as many, and with a Fourier series that is smoother from one line to the next, each time with other random shifts. That changes the given tables of Seebeck coefficients and conductivities by 5% or less, with a coefficient's size taken as at least 86 μV/K and at most 500.", "The highest power factor is sought among the dopings of 10¹⁷ to 10²¹ per cm³ that give the coefficient the carriers' own sign, and leave the Fermi level within 0.5 eV of the gap. At 900 K it is still rising at one of those limits."]}, "run_times": {"this_property": ["r²SCAN single point, 2 runs (48 atoms): 7 s (18 k-points) and 17 s (72 k-points) on 16 vCPUs (AMD EPYC).", "r²SCAN single point with band energies, 3 runs (48 atoms, 18 k-points): from 10 s (bands at 15 k-points) to 15 s (bands at 54 k-points) on 16 vCPUs (AMD EPYC), summing to 38 s.", "r²SCAN+SOC single point with band energies, 5 runs (48 atoms, 18 k-points): from 27 s (bands at 5 k-points) to 1.9 min (bands at 44 k-points) on 16 vCPUs (Intel Xeon), summing to 5.8 min.", "Gaussian-process model of a hybrid's correction to the bands, 4 runs: 2 s each on 4 vCPUs (AMD EPYC), summing to 8 s.", "HSE06+SOC single point with band energies, 6 runs (48 atoms, 8 k-points, light settings): from 2.4 min (bands at 6 k-points) to 3.8 min (bands at 9 k-points) on 32 vCPUs (Intel Xeon), summing to 18 min.", "r²SCAN+SOC single point with band energies, 4 runs (48 atoms, 18 k-points): from 3.1 min to 5.2 min (both of those: bands at 52 k-points) on 16 vCPUs (Intel Xeon), summing to 16 min.", "BoltzTraP2, band interpolation and Boltzmann transport, 3 runs (48 atoms, 24 bands): from 23 s to 28 s (both of those: 279 irreducible k-points) on 4 vCPUs (AMD EPYC), summing to 78 s.", "BoltzTraP2, band interpolation and search for valleys (48 atoms, 24 bands, 78 irreducible k-points): 3 s on 4 vCPUs (AMD EPYC).", "Together these used 16 vCPU-hours."]}}